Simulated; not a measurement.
{"formula": "ZrN", "space_group": "Fm-3m", "property": "Bader charges", "method": {"name": "r²SCAN, with Bader's analysis of the density", "program": "our DFT code", "known_error": "In our tests on over 100 crystals, our DFT code's and VASP's mean charges of an element differed by 0.01 e in the median, and by about 0.3 e at most, in perchlorates, where our DFT code's match a calculation with all the electrons."}, "notes": ["A Bader charge is not an oxidation state: in a salt it's usually smaller, and in an alloy it also counts how the atoms share the space.", "Our own script averages the atoms' charges, and gives any maximum of the density on a bond between two like atoms of a non-metal or metalloid to those atoms.", "Electrons between the atoms, as in an electride, count as an atom's unless the density has a maximum there."], "caution": "The crystal's structure or ground state is in some doubt; see the notes after the results.", "values": {"mean_charges_e": {"Zr": 1.98, "N": -1.98}, "mean_basin_volumes_Å3": {"Zr": 11.5, "N": 12.6}}, "structure": {"cell": {"a": 4.586}, "sites": [["Zr", "4a", 0, 0, 0], ["N", "4b", 0.5, 0.5, 0.5]], "relaxed_in": "r²SCAN", "starting_structure": "a measured one from the Crystallography Open Database"}, "ground_state": {"method": "r²SCAN", "program": "our DFT code", "energy_above_hull_meV_per_atom": 0, "magnetic_order": "none"}, "notes_on_the_results": {"notes": ["The remaining notes are on the crystal's structure and ground state.", "Learned potentials relaxed some other structures of this formula and put them higher, and DFT didn't calculate them, so one may still be lower."]}, "run_times": {"this_property": ["Our DFT code, r²SCAN single point with Bader charges (2 atoms, 20×20×20 k-mesh): 3 s on 4 vCPUs (AMD EPYC)."]}}